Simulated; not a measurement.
{"material": "Rh(111) on KBr(110) (rock salt structure)", "family": "metal films on oxides and halides", "design": {"metal": "Rh(111)", "substrate": "KBr(110)"}, "interface": "Rh(111) on KBr(110) (rock salt structure)", "metal_structure": "fcc", "model": "A clean film on a clean face, at 0 K. It is strained to a common cell with at least six of its atoms to a layer, and never to a smaller one or a multiple of that, even where the two lattices match, so it usually meets the face at many different sites. The work of adhesion is the work to part them, or twice the metal's surface energy if that is less. The contact angle follows from it by the Young–Dupré equation.", "method": "r²SCAN+rVV10 with PAW at 450 eV, in the DFT code. The learned potential PET-MAD searched for the face's reconstruction and the film's placing, and DFT relaxed the lowest that it found, with the ceramic's lower half held and the film's outer layers rigid. There is no dipole correction. Each material's crystal and surface energy, and an insulator's band edges, were calculated once beforehand, and aren't among this design's timed runs.", "check_against_measurements": {"summary": "The work of adhesion was compared with published wetting, mostly read at second hand (Harding 1970, Ogino 1973, Li 1992, Gladkikh 2015, and others). Nearly all is of liquid drops, whose works were divided by 0.78, the median ratio of the liquids' measured tensions to the calculated surface energies. On 46 pairs, changes were 0.73 J/m² off, against 0.84 for predicting none, but changes of substrate alone were no better than predicting none, and Fe, Co and Ni on silica came out about 1 J/m² too low. So the least change is supported only for a change of metal. A single contact angle, fitted to all pairs, does better, at 0.60. Pairs that reacted in the laboratory were left out, though some are allowed here, such as Ti on MgO. The angle was not scored, and the height and the barrier are unchecked. Three pairs that were found later, on Y₂O₃ and BaTiO₃, were missed by 0.4 to 0.6 J/m², and leave those figures nearly as they are. Only 16 of the listed crystals were compared, so the rest are unchecked, as are films of Sb, Bi and compounds.", "properties": {"work of adhesion": {"bar": "missed, with an error in a change of 0.73 J/m² where at most 0.45 was allowed, and 73% of signs right where 80% were needed", "least_change_taken_as_resolved": "0.8 J/m²"}}, "failed": {"a work of adhesion's change between two substrates": "an error in a change of 0.68 J/m², against a bar of 0.45 and 0.60 for predicting no change"}}, "work_of_adhesion_J_per_m2": 0.63, "work_to_part_J_per_m2": 0.63, "work_to_part_before_sides_relax_J_per_m2": 0.68, "work_to_part_by_PET_MAD_J_per_m2": 0.3, "given_back_as_sides_relax_J_per_m2": {"film": 0.04, "ceramic": 0.01}, "contact_angle_degrees": 140, "metal_surface_energy_J_per_m2": 2.67, "ceramic_surface_energy_mean_of_both_faces_J_per_m2": 0.32, "first_layer_above_highest_ceramic_atom_angstrom": 2.71, "first_layer_to_nearest_ceramic_atom": {"Rh–Br": {"least_angstrom": 2.65, "mean_angstrom": 3.66, "film_atoms": 10, "film_atoms_near_the_least": 2, "near_means_within_angstrom": 0.35}, "Rh–K": {"least_angstrom": 3.07, "mean_angstrom": 3.84, "film_atoms": 10, "film_atoms_near_the_least": 3, "near_means_within_angstrom": 0.35}}, "in_the_top_angstrom_of_a_cell_of_the_bare_face": "1 Br and 1 K", "area_angstrom2": 60.4, "film_principal_strains": [-0.0038, -0.0239], "angle_as_laid_between_film_shortest_in_plane_bond_and_face_shortest_repeat_degrees": 29.5, "k_mesh": [6, 2, 1], "electron_barrier_with_HSE06_edges_eV": 2.37, "ceramic_HSE06_gap_on_its_mesh_eV": 5.69, "barrier_range_over_the_middle_atoms_eV": 0.6, "barrier_definition": "The bulk's HSE06 conduction edge, lined up on the electrostatic potential at the slab's middle atoms, less the slab's r²SCAN+rVV10 Fermi level. The range is the span of those atoms' line-ups. That span is between single sites of a thin, relaxed slab, and isn't the mean's error. In 173 test designs the innermost atoms alone moved the mean by at most about 0.25 eV.", "bulk_HSE06_and_r2SCAN_edges_seconds_on_16_CPUs": 6, "crystals": ["KBr is indexed in Fm-3m, with a = 6.537 Å, as DFT relaxed it. It started from the Crystallography Open Database's entry 9008650, which PET-MAD relaxed first."], "structure_relaxed_by_PET_MAD": {"cell_angstrom": [[4.622, 0.0, 0.0], [0.0, 13.073, 0.0], [0.0, 0.0, 27.36]], "elements": ["Br", "Br", "K", "K", "Br", "Br", "K", "K", "Br", "Br", "K", "K", "Br", "Br", "K", "K", "Rh", "Rh", "Rh", "Rh", "Rh", "Rh", "Rh", "Rh", "Rh", "Rh", "Rh", "Rh", "Rh", "Rh", "Rh", "Rh", "Rh", "Rh", "Rh", "Rh", "Rh", "Rh", "Rh", "Rh", "Rh", "Rh", "Rh", "Rh", "Rh", "Rh", "Rh", "Rh", "Rh", "Rh", "Rh", "Rh", "Rh", "Rh", "Rh", "Rh"], "positions_angstrom": [[0.005, 3.266, 5.5], [0.005, 9.803, 5.5], [4.619, 13.068, 5.529], [4.619, 6.532, 5.529], [2.311, 0.0, 7.754], [2.311, 6.537, 7.754], [2.311, 3.268, 7.754], [2.311, 9.805, 7.754], [-0.004, 3.26, 10.109], [-0.002, 9.798, 10.066], [0.007, -0.02, 10.152], [0.009, 6.538, 10.153], [2.326, 12.968, 12.586], [2.332, 6.608, 12.585], [2.308, 3.251, 12.372], [2.309, 9.786, 12.304], [6.964, 9.777, 15.373], [4.642, 8.48, 15.317], [6.952, 12.389, 15.194], [4.641, 11.074, 15.316], [6.952, 15.015, 15.373], [4.647, 13.712, 15.328], [6.952, 17.613, 15.374], [4.64, 16.314, 15.328], [6.952, 20.239, 15.196], [4.647, 18.915, 15.327], [3.865, 9.776, 17.503], [6.169, 8.453, 17.476], [3.843, 12.39, 17.476], [6.17, 11.099, 17.476], [3.856, 15.0, 17.506], [6.158, 13.69, 17.5], [3.857, 17.624, 17.506], [6.167, 16.312, 17.505], [3.843, 20.235, 17.476], [6.158, 18.934, 17.5], [5.38, 9.776, 19.673], [3.069, 8.468, 19.673], [5.38, 12.39, 19.673], [3.069, 11.083, 19.673], [5.38, 15.005, 19.673], [3.069, 13.698, 19.673], [5.38, 17.62, 19.673], [3.069, 16.312, 19.673], [5.38, 20.234, 19.673], [3.069, 18.927, 19.673], [6.921, 9.776, 21.86], [4.61, 8.468, 21.86], [6.921, 12.39, 21.86], [4.61, 11.083, 21.86], [6.921, 15.005, 21.86], [4.61, 13.698, 21.86], [6.921, 17.62, 21.86], [4.61, 16.312, 21.86], [6.921, 20.234, 21.86], [4.61, 18.927, 21.86]]}, "structure_relaxed_by_DFT": {"cell_angstrom": [[4.622, 0.0, 0.0], [0.0, 13.073, 0.0], [0.0, 0.0, 27.36]], "elements": ["Br", "Br", "K", "K", "Br", "Br", "K", "K", "Br", "Br", "K", "K", "Br", "Br", "K", "K", "Rh", "Rh", "Rh", "Rh", "Rh", "Rh", "Rh", "Rh", "Rh", "Rh", "Rh", "Rh", "Rh", "Rh", "Rh", "Rh", "Rh", "Rh", "Rh", "Rh", "Rh", "Rh", "Rh", "Rh", "Rh", "Rh", "Rh", "Rh", "Rh", "Rh", "Rh", "Rh", "Rh", "Rh", "Rh", "Rh", "Rh", "Rh", "Rh", "Rh"], "positions_angstrom": [[0.005, 3.266, 5.5], [0.005, 9.803, 5.5], [4.619, 13.068, 5.529], [4.619, 6.532, 5.529], [2.311, 0.0, 7.754], [2.311, 6.537, 7.754], [2.311, 3.268, 7.754], [2.311, 9.805, 7.754], [-0.004, 3.261, 10.112], [-0.005, 9.798, 10.075], [-0.003, -0.019, 10.179], [-0.003, 6.542, 10.178], [2.304, 12.978, 12.586], [2.303, 6.605, 12.583], [2.304, 3.256, 12.327], [2.3, 9.792, 12.283], [6.961, 9.776, 15.352], [4.639, 8.476, 15.311], [6.949, 12.4, 15.175], [4.639, 11.077, 15.311], [6.953, 15.012, 15.344], [4.638, 13.708, 15.318], [6.953, 17.616, 15.345], [4.641, 16.314, 15.313], [6.949, 20.227, 15.173], [4.638, 18.919, 15.318], [3.865, 9.777, 17.502], [6.173, 8.46, 17.47], [3.85, 12.389, 17.47], [6.174, 11.094, 17.469], [3.86, 15.003, 17.5], [6.166, 13.692, 17.492], [3.86, 17.624, 17.5], [6.171, 16.313, 17.497], [3.85, 20.238, 17.469], [6.166, 18.935, 17.492], [5.383, 9.777, 19.657], [3.072, 8.469, 19.657], [5.383, 12.391, 19.657], [3.072, 11.084, 19.657], [5.383, 15.006, 19.657], [3.072, 13.699, 19.657], [5.383, 17.621, 19.657], [3.072, 16.313, 19.657], [5.383, 20.235, 19.657], [3.072, 18.928, 19.657], [6.924, 9.777, 21.844], [4.613, 8.469, 21.844], [6.924, 12.391, 21.844], [4.613, 11.084, 21.844], [6.924, 15.006, 21.844], [4.613, 13.699, 21.844], [6.924, 17.621, 21.844], [4.613, 16.313, 21.844], [6.924, 20.235, 21.844], [4.613, 18.928, 21.844]]}, "run_times": ["search of a film's placings with PET-MAD (56 atoms): 67 s on 16 vCPUs (AMD EPYC).", "r²SCAN+rVV10 relaxation of a slab, 5 runs (16 to 56 atoms): 22 to 101 s each on 16 vCPUs (AMD EPYC, Intel Xeon).", "r²SCAN+rVV10 levels of a slab (56 atoms): 65 s on 16 vCPUs (Intel Xeon)."]}